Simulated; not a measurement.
{"formula": "LaS2", "space_group": "P2_1/c", "property": "large polarons", "method": {"name": "r²SCAN, by Fröhlich's model and Feynman's solution of it, from the band masses, the Born charges and the vibrations at Γ", "program": "dft", "known_error": "In our tests on six simple semiconductors and halides, the electrons' coupling lay within 20% of the value that follows from measurements in five (listed by Devreese, arXiv:cond-mat/0004497) and was half of it in CuCl (whose measured phonon we took from memory), and holes, edges of d or f bands and compounds of Pb, Bi or Po weren't tested."}, "notes": ["Masses are in electron masses, at the polar phonons' energy from each band edge, and α is the Fröhlich coupling. The model leaves out short-range forces, which can trap a carrier whatever its α.", "Here k is in the reciprocal vectors of the cell that is given."], "caution": "Some of these results are doubtful; see the notes after them.", "structure": {"cell": {"a": 8.215, "b": 4.15, "c": 8.227, "beta": 90.09}, "sites": [["La", "4e", 0.2232, 0.2081, 0.3695], ["S", "4e", 0.1347, 0.7351, 0.1261], ["S", "4e", 0.4973, 0.65, 0.3954]], "relaxed_in": "r²SCAN", "starting_structure": "a calculated one from the Materials Project"}, "values": {"electron_frohlich_coupling": 1.12, "electron_polaron_binding_meV": 35, "electron_polaron_mass_m_e": 0.54, "hole_frohlich_coupling": 1.49, "hole_polaron_binding_meV": 48, "hole_polaron_mass_m_e": 0.87, "mean_longitudinal_polar_phonon_meV": 31}, "ground_state": {"method": "r²SCAN", "program": "dft", "energy_above_hull_meV_per_atom": 0, "magnetic_order": "none"}, "notes_on_the_results": {"notes": ["ε∞ is 7.59 and ε₀ is 19.0, and 1/ε∞ − 1/ε₀, as a mean over directions, is 0.0793. The longitudinal polar modes that screen most lie between 21 and 37 meV.", "Electrons, at Γ: the conductivity mass is 0.44, and α uses ⟨√m⟩² = 0.44. Summed over the polar modes, α is 1.12, and with a mean phonon of 31 meV the length √(ħ/2mω) is 16.5 Å. The polaron is bound by 35.4 meV, and its mass is 0.54.", "Holes, at the zone-boundary point k = (0.5, 0.5, −0.5): the conductivity mass is 0.61, and α uses ⟨√m⟩² = 0.78, over 2 bands. Summed over the polar modes, α is 1.49, and with a mean phonon of 32 meV the length √(ħ/2mω) is 12.4 Å. The polaron is bound by 47.9 meV, and its mass is 0.87. With the band's anisotropy, the coupling is taken to add to the polaron's mass as α = 1.90 would in a round band. By direction and band, the masses run from about 0.22 to 3.9 or more, so one mass stands for them only roughly.", "With so narrow a calculated gap, ε∞ and a light band's mass can be far off, and the polarons' values with them.", "The remaining notes are on the crystal's structure and ground state.", "At its size, the gap in r²SCAN is typically 20 to 40% too narrow, by our tests, and can be under half the real one."]}, "run_times": {"this_property": ["r²SCAN DFPT Γ-point phonons, permittivity and Born charges with their ground state (12 atoms, 80 k-points, further k-points of its own for the field's response): 92 s on 16 vCPUs (AMD EPYC).", "r²SCAN single point with band energies, 2 runs (12 atoms, 80 k-points, bands at 105 k-points): 12 to 25 s each on 16 vCPUs.", "Together these used 34 vCPU-minutes."]}}